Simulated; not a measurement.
{"formula": "ScN", "space_group": "Fm-3m", "property": "the cohesive energy, and the share of it that comes from correlation", "method": {"name": "AFQMC on cohesion, starting from the crystal as relaxed in r²SCAN", "program": "Our DFT code; VASP 6.6.1", "as_run": ["Our DFT code calculated the energy by auxiliary-field quantum Monte Carlo (AFQMC) for the structure that r²SCAN relaxed, in a supercell of 8 atoms at one k-point, with a basis made from PBEsol's orbitals. VASP carried it to the infinite crystal by the random-phase approximation (RPA) on Hartree–Fock orbitals."], "by_quantity": ["cohesive energy: AFQMC"], "in_general": "Auxiliary-field quantum Monte Carlo (AFQMC), without a constraint, in a supercell of up to 168 electrons, carried to the infinite crystal by Hartree–Fock and the random-phase approximation (RPA). It leaves out vibrations and spin–orbit coupling. Our DFT code does the random walk, with harder atomic datasets than a ground state's, at their own cutoff. VASP gives Hartree–Fock and the RPA. Our own scripts choose the supercells, extrapolate in the basis and the k-mesh, and add the parts.", "caveats": ["The error is judged from tests against measurements, the walk's noise and the supercell's shape."]}, "notes": ["Our DFT code calculated the energy by auxiliary-field quantum Monte Carlo (AFQMC) for the structure that r²SCAN relaxed, in a supercell of 8 atoms at one k-point, with a basis made from PBEsol's orbitals. VASP carried it to the infinite crystal by the random-phase approximation (RPA) on Hartree–Fock orbitals.", "The error is judged from tests against measurements, the walk's noise and the supercell's shape. Much of it cancels between two forms of one formula, whose corrections have differed by about 0.02 eV per atom in our runs. The walk had 104 orbitals, and was carried to a complete basis by walking with more for each electron in a cell of 2 atoms."], "caution": "Some of these results are doubtful; see the notes after them.", "structure": {"cell": {"a": 4.498}, "sites": [["Sc", "4a", 0, 0, 0], ["N", "4b", 0.5, 0.5, 0.5]], "relaxed_in": "r²SCAN", "starting_structure": "a measured one from the Crystallography Open Database"}, "values": {"cohesive_energy_by_AFQMC_in_eV_per_atom": 6.41, "correction_by_AFQMC_to_the_cohesive_energy_in_eV_per_atom": -0.18, "share_of_the_cohesive_energy_that_comes_from_correlation_in_%": 38}, "notes_on_the_results": {"notes": ["Cohesive energy by AFQMC: 6.41 ± 0.16 eV per atom, from free atoms that are calculated in the same way, without zero-point motion.", "r²SCAN itself gives 6.59 eV per atom, so the correction by AFQMC is −0.18 ± 0.16.", "That correction is under twice its error, so it doesn't quite settle whether the two methods disagree.", "On the same structure, Hartree–Fock gives 4.00 eV per atom, and with the RPA's correlation on its orbitals it gives 5.99. The walk adds 0.42 to that, since the RPA overstates the free atoms' correlation more than the crystal's. So correlation gives 38 ± 2% of the cohesive energy.", "In the walk of a free atom of Sc, our DFT code warned that another state lies near, and the error allows 0.3 eV for each such atom."], "on_the_method": {"uncertainty_of_the_calculation": {"cohesive energy": "0.16 eV per atom"}}}, "run_times": {"this_calculation": ["Our DFT code, PBEsol ground state (2 atoms, 150 k-points): 1 s on 4 vCPUs (AMD EPYC).", "Our DFT code, free-projection AFQMC energy with its PBEsol orbitals, 4 runs (1 k-point): from 4 s (2 atoms, 8 correlated electrons, 26 orbitals, statistical error of 1.3 meV per atom) to 4.4 min (8 atoms, 32 correlated electrons, 104 orbitals, statistical error of 0.7 meV per atom) on 16 vCPUs, summing to 5.9 min."]}}